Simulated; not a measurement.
{"formula": "Ti3MoAl", "space_group": "Cmcm", "property": "orbital make-up of the electronic states", "method": {"name": "r²SCAN, with Löwdin's projections of the states", "program": "our DFT code", "known_error": "In our tests on 61 crystals, our DFT code and VASP agreed within 0.05 eV on a centre and 1 point on a share nine times in ten, but another choice of orbitals often changes a share by 10 to 60% of itself, and typically moves a centre by 0.1 eV, or by 0.3 for an early metal's d and 0.7 for a metal's p."}, "notes": ["Our DFT code projects the states on free atoms' orbitals, made orthogonal by Löwdin's method, and our own script averages over energy, so counts and shares are approximate.", "A shell's centre is the mean energy of the middle 80% of its filled states, over all its element's atoms, and its marks are the means around their 10% and 90% points. Its count includes its share of the bonds, so a formally empty shell has one too.", "Energies are from the Fermi level, and states are counted down to −17 eV. A shell may have gaps between its marks, so its centre is a mean and needn't be a level. Weight in a distant band can pull a mark far out, and the centre too.", "Densities of states are of both spins, and are converged to about 5%, except beside narrow peaks and in dips. Those at the Fermi level are averaged over about 0.1 eV, so beside a steep edge they take in its tail.", "The rest of the states lies in shells that aren't named, such as most elements' outer s, or in no orbital, as between the atoms. Most metals' empty p shells aren't projected on, so their neighbours' counts and shares take in part of that weight."], "values": {"filled_shells": {"Ti 3d": {"electrons_per_atom": 2.9, "centre_eV": -1.33, "lower_mark_eV": -3.2, "upper_mark_eV": -0.3}, "Mo 4d": {"electrons_per_atom": 5.6, "centre_eV": -1.68, "lower_mark_eV": -3.3, "upper_mark_eV": -0.6}, "Al 3p": {"electrons_per_atom": 2.6, "centre_eV": -2.5, "lower_mark_eV": -4.2, "upper_mark_eV": -0.6}}, "states_at_the_fermi_level_per_eV_per_atom": 0.96, "mean_states_per_eV_per_atom_in_ranges_from_the_fermi_level": {"−1.5 to 0 eV": 1.3, "−0.3 to 0 eV": 0.7, "0 to 0.3 eV": 0.67, "0 to 1.5 eV": 0.94}, "shares_at_the_fermi_level_percent": {"Ti 3d": 68, "Mo 4d": 11, "Al 3p": 8, "the rest": 13}, "states_at_the_fermi_level_per_eV_per_atom_of_its_element": {"Ti 3d": 1.09, "Mo 4d": 0.54, "Al 3p": 0.36}}, "structure": {"cell": {"a": 4.386, "b": 16.717, "c": 4.406}, "sites": [["Ti", "4c", 0, 0.0543, 0.25], ["Ti", "4c", 0, 0.2496, 0.25], ["Ti", "4c", 0, 0.4458, 0.25], ["Mo", "4c", 0, 0.6543, 0.25], ["Al", "4c", 0, 0.846, 0.25]], "relaxed_in": "r²SCAN", "starting_structure": "a calculated one from the Alexandria database"}, "ground_state": {"method": "r²SCAN", "program": "our DFT code", "energy_above_hull_meV_per_atom": 24, "magnetic_order": "none"}, "notes_on_the_results": {"notes": ["Within 1.5 eV of the Fermi level the density of states, per eV and atom and averaged over about 0.1 eV, is highest (1.72) at −1.15 eV. It stays above half of that from −1.68 to −0.28 eV, which reaches beyond those 1.5 eV. Within 1.5 eV of the Fermi level it is lowest (0.32) at +0.35 eV."]}, "run_times": {"this_property": ["Our DFT code, r²SCAN single point with density of states (10 atoms, 648 k-points, 3,840-point k-mesh for the density of states): 33 s on 16 vCPUs (AMD EPYC)."]}}